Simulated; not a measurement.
{"title": "H• breaking the last Si–Ge back bond of (*Ge)SiHCl₂, from the Si side, on Ge(111), with one H on each top Ge atom", "sort": "a radical's attack on the last back bond", "process": "chemical etching, by neutral molecules or atoms in a vacuum, with no ions, light or solvent", "equation": "(*Ge)SiHCl₂ + H(g) → *Ge• + SiH₂Cl₂(g)", "notation": "A star marks an atom that is bound to the rest of the solid, a dot a dangling bond, and (g) one molecule or atom in the gas.", "surface": "Ge(111), with one H on each top Ge atom. In place of one H, a further Si atom with H, Cl and Cl was bound to the surface.", "molecules": ["H, hydrogen atom"], "series": [{"series": "A radical breaks one of a surface atom's bonds (the etchant: H; the surface: Ge(111), with one H on each top Ge atom; the site: 1; the bond: to *Ge (a back bond); the atom's bonds to the solid: 1; the atom that the radical attacks: the reacting one; the added atom: Si)", "what_changes": "the atom's end groups", "here": "HCl₂"}], "method": {"slab": "The slab was cut from the bulk crystal, with 3 bilayers and an H-capped back. The lowest bilayer and its H are held. For this record DFT relaxed all but the 27 held atoms of the slab's 75 (Ge₅₄SiH₁₈Cl₂), in a periodic cell of 12.00 by 12.00 Å at 120° (1.25 nm²) that is 27.5 Å high.", "dft": "Plane-wave PAW DFT, with a cutoff of 510 eV (around which the plane waves fade out), a 2×2 mesh of k-points shifted from Γ by 0.5 and 0.5 of a step, Gaussian smearing of 0.01 eV and a dipole correction. Each gas is one molecule in a box, at the same cutoff. Structures were converged on r²SCAN+rVV10's own forces, to 0.03 eV/Å unless a doubt says otherwise, by our optimiser, in which a learned potential only chooses the next point. Each energy is then a single point with a search for lower electronic states, magnetic ones included. The values in HSE06-D3(BJ), rev-vdW-DF2, RPBE and ωB97M-V are such single points on r²SCAN+rVV10's structures, and not those methods' own minima or saddles. RPBE has no dispersion term, so can put a state that dispersion binds, as it does a large adsorbed molecule, far too high.", "search": "Paths were searched with the potential PET-MAD (PET-MAD-S 1.6, learned from r²SCAN without spin), with D3(BJ) added. From 1 choice of reacting atoms it relaxed 97 poses with the bonds half made, tried to climb from 4 of them to saddles, and drove the bonds from 26 other starts, and found 2 paths, repeats included. 3 of the lowest paths were then tried in DFT. The record gives one that runs downhill from the gas if there is one, and otherwise the lowest, preferring those without side reactions. Each saddle has a negative curvature in DFT, and was followed down on both sides. A lower path, or another reaction altogether, may exist. Any barrier between the gas and the path's start wasn't searched for in DFT. Beside those counts, a second search from 23 new starts, with another learned potential, offered DFT one further path. Paths that begin after some other reaction were refused. The lowest product was also sought by a second search, from new starts. In a further try DFT led the etchant to the bond along 5 open lines, which PET-MAD had helped to choose. On a line, one of the etchant's atoms was held near points 0.2 Å apart while the rest relaxed roughly, and was then let go. Saddles were sought freely from the humps of any line that ended as asked. Of 5 starts, 3 gave the step's new bonds with no other change, and 2 took the etchant to another atom or bond. That gave no whole path that could be used.", "clusters": "A value “on a cluster” is the slab's in HSE06-D3(BJ), plus the named method's less HSE06-D3(BJ)'s on H11Cl2Ge4Si, which is cut from each structure around the reacting atoms, with H on its 9 cut bonds. A gas is its own cluster. Those runs are the DFT code's, all-electron and scalar-relativistic, with the functionals in x2c-TZVPPall with added diffuse functions, and with no counterpoise correction. CCSD(T) is on restricted Hartree–Fock orbitals, with a frozen core and frozen natural orbitals, in x2c-TZVPPall, and MP2 adds the step to x2c-QZVPPall with diffuse functions, without extrapolating. Whatever the cluster leaves out, such as most of a molecule's binding by dispersion, stays the hybrid's. The lowest product has a cluster of its own, around its reacting atoms and any other changed bonds, which is cut from the surface before the step too. No test of that cut is given.", "zero_point_terms": "They are harmonic, from the vibrations of 9 atoms at and around the reacting bonds, with all the others held.", "warnings": "The optimiser's points go through the program's interface for dynamics, which can warn of a trajectory's energy whenever the search jumps to an unrelated structure. A real change of electronic state at a given structure shows against its single point, and is then listed as a doubt."}, "known_errors": ["For five abstractions of H from silanes and germane by H or Br atoms in the gas, whose measured activation energies are 0.03 to 0.22 eV, r²SCAN+rVV10 and HSE06-D3(BJ) gave no barrier, and CCSD(T) on r²SCAN+rVV10's paths was 67% too low, so all missed our mark. The highest step of one atom's removal didn't predict the measured activation energies of eight whole etches of Si and SiO₂, and missed our mark. Three of those, all by halogens or their atoms, had a stage for which no path to a stable product was found, and the other five were off by 0.8 eV on average (about 80%).", "In a random 44 steps with a whole barrier, a harder search from another seed moved that by a mean 0.04 eV (3%), and lowered no highest saddle by over 0.05 eV, but in two it found only a barrier 0.3 or 0.5 eV (5 or 48%) higher. Of eight with a partial or stray path, it lowered one by 1.05 eV (75% of those barriers' mean). Of 11 with no barrier, it gave a saddle in one. ", "Energies are electronic ones, extrapolated to no smearing, with no zero-point, thermal or entropy terms and no spin–orbit coupling. They hold for this slab and coverage, and the slab's size wasn't varied for this case.", "A radical's barrier depends on the side from which it comes, and even a harder search can miss the best side. "], "doubts": ["Semilocal DFT spreads an unpaired electron too widely, which usually lowers a radical's barriers, and can remove them.", "Some of these results are doubtful; see the notes after them."], "reacting_bonds": {"mechanism_searched": "The radical binds to the reacting Si atom, and the bond parts. An attack on the bond's other atom is another step.", "site_and_mechanism": "directly", "bonds_to_form": ["Si72–H76"], "bonds_to_break": ["Si72–Ge46"]}, "outcome": "One saddle was found on the path. From the lowest adsorbed product found, which lies off the path, the desorption needs 0.30 eV in r²SCAN+rVV10, which is more than any rise on the path.", "values": [{"quantity": "barrier, for a later part of the step"}, {"quantity": "saddle's energy from the gas, for a later part of the step"}, {"quantity": "reverse barrier, for a part of the step"}, {"quantity": "largest rise"}, {"quantity": "adsorption energy", "definition": "The energy of the adsorbed complex less that of the reactants apart. It's negative where the gas binds, before it reacts. Only places near the reacting sites were searched.", "eV": {"r²SCAN+rVV10": -0.04, "CCSD(T) on a cluster": 0.0, "HSE06-D3(BJ)": 0.0, "rev-vdW-DF2": -0.03, "RPBE": 0.06, "ωB97M-V on a cluster": 0.05}, "agreement": "The slab's 3 methods with dispersion span 0.04 eV. RPBE, without dispersion, has the opposite sign to r²SCAN+rVV10. ωB97M-V on a cluster has the opposite sign to r²SCAN+rVV10.", "zero_point_term_to_add_eV": {"r²SCAN+rVV10": 0.02}}, {"quantity": "reaction energy", "definition": "The energy of the products apart less that of the reactants apart. It's negative where the step releases energy. The surface after was relaxed from this path's end, and may not be in its lowest form.", "eV": {"r²SCAN+rVV10": -1.04, "CCSD(T) on a cluster": null, "HSE06-D3(BJ)": -0.57, "rev-vdW-DF2": -1.54, "RPBE": -1.97, "ωB97M-V on a cluster": null}, "agreement": "The slab's 3 methods with dispersion agree on the sign, and span 0.97 eV, or 93% of r²SCAN+rVV10's value. RPBE, without dispersion, has the same sign as r²SCAN+rVV10.", "zero_point_term_to_add_eV": {"r²SCAN+rVV10": 0.19}}, {"quantity": "reaction energy to the lowest product found", "definition": "The same equation's energy, to the lowest product of a separate search over sites and conformers, which a learned potential proposed and DFT relaxed. No path to that product was calculated. This case's series take this value. Its route or site: directly. In it Ge46 is bonded to Ge40, Ge39 and Ge37. r²SCAN+rVV10 chose that product, and in rev-vdW-DF2 and RPBE the record's other one is lower.", "eV": {"r²SCAN+rVV10": -1.09, "CCSD(T) on a cluster": -0.95, "HSE06-D3(BJ)": -0.81, "rev-vdW-DF2": -1.25, "RPBE": -1.69, "ωB97M-V on a cluster": -1.0}, "agreement": "The slab's 3 methods with dispersion agree on the sign, and span 0.44 eV, or 40% of r²SCAN+rVV10's value. RPBE, without dispersion, has the same sign as r²SCAN+rVV10."}, {"quantity": "reaction energy before anything leaves", "definition": "The energy of the path's end less that of the reactants apart. In r²SCAN+rVV10 the path's end lies 0.12 eV above the lowest adsorbed product found.", "eV": {"r²SCAN+rVV10": -1.28, "CCSD(T) on a cluster": null, "HSE06-D3(BJ)": -0.94, "rev-vdW-DF2": -1.77, "RPBE": -1.85, "ωB97M-V on a cluster": null}, "agreement": "The slab's 3 methods with dispersion agree on the sign, and span 0.83 eV, or 65% of r²SCAN+rVV10's value. RPBE, without dispersion, has the same sign as r²SCAN+rVV10.", "zero_point_term_to_add_eV": {"r²SCAN+rVV10": 0.2}}, {"quantity": "desorption energy of what leaves", "definition": "The energy of the products apart less that of the path's end. It includes the surface's relaxation afterwards, and no barrier to it was searched for. In r²SCAN+rVV10 the path's end lies 0.12 eV above the lowest adsorbed product found.", "eV": {"CCSD(T) on a cluster": null, "HSE06-D3(BJ)": 0.37, "RPBE": -0.12, "ωB97M-V on a cluster": null}, "zero_point_term_to_add_eV": {"r²SCAN+rVV10": -0.01}}, {"quantity": "reaction energy to the lowest adsorbed product found", "definition": "The energy of a lower form of the path's end less that of the reactants apart. DFT had met it in this case's searches, and relaxed it again, but no path to it is given. The atoms that are to leave lie up to 3.9 Å from their places at the path's end, and the others up to 0.5 Å. It's also in another electronic state, with a total moment of 1.0 μB, against that end's 0.0. No bond's length differs by over 15%. r²SCAN+rVV10 chose this adsorbed product, and in rev-vdW-DF2 and RPBE the path's end lies below it.", "eV": {"r²SCAN+rVV10": -1.39, "HSE06-D3(BJ)": -1.27, "rev-vdW-DF2": -1.54, "RPBE": -1.49}, "agreement": "The slab's 3 methods with dispersion agree on the sign, and span 0.27 eV, or 19% of r²SCAN+rVV10's value. RPBE, without dispersion, has the same sign as r²SCAN+rVV10.", "zero_point_term_to_add_eV": {"r²SCAN+rVV10": 0.21}}, {"quantity": "desorption energy from the lowest adsorbed product found", "definition": "The energy of the products apart less that of this adsorbed product. It includes the surface's relaxation afterwards, and no barrier to it was searched for. Here the surface was relaxed from this product, and in r²SCAN+rVV10 lies 0.05 eV below the path's own surface after the step. r²SCAN+rVV10 chose this adsorbed product, and in rev-vdW-DF2 and RPBE the path's end lies below it.", "eV": {"r²SCAN+rVV10": 0.3, "HSE06-D3(BJ)": 0.46, "rev-vdW-DF2": 0.29, "RPBE": -0.21}, "agreement": "The slab's 3 methods with dispersion agree on the sign, and span 0.17 eV, or 57% of r²SCAN+rVV10's value. RPBE, without dispersion, has the opposite sign to r²SCAN+rVV10.", "zero_point_term_to_add_eV": {"r²SCAN+rVV10": -0.01}}], "notes": ["CCSD(T) on a cluster gave no energy for the path's start, the saddle, the path's end and the surface after the step. A closed shell or a doublet on the cluster can't stand for the slab's spin.", "ωB97M-V on a cluster gave no energy for the path's start, the saddle, the path's end and the surface after the step. A closed shell or a doublet on the cluster can't stand for the slab's spin."], "states": {"about": "All of these are r²SCAN+rVV10's, unless a key names another method. An atom's number is its place in the cell, and a bonded neighbour is any atom within about 1.3 times the sum of the covalent radii, which at a saddle can be a mere contact. Energies count from the surface before the step, with any arriving gas far away. An imaginary wavenumber is from DFT's curvature along a direction that the optimiser's model gave, so its size is a lower limit. Stiff vibrations are the harmonic ones above 1300 cm⁻¹, of the atoms around the reacting bonds alone. Bader's charges are left out where their basins were doubtful, and on a slab with covalent bonds between like atoms, where their signs can mislead. Löwdin's are on another scale, and are too positive by the electrons that their orbitals miss, as their mean shows. Atoms' moments are Hirshfeld's. A slab's gap and edges are those of the whole thin slab at its k-points, surface states and underside included, so they aren't the material's own. Those points omit Γ, so they can overstate even the slab's gap, and serve only to compare states. Where a molecule has no bound empty level, its LUMO is a state of its box. The dipole is the whole cell's, and is positive where its positive end is on top.", "in_order": [{"state": "the surface before the step", "is": "a minimum", "lengths_Å": {"Si72–Ge46": 2.37}, "stiff_vibrations_per_cm": [2221], "bonded_neighbours_Å": {"Ge46": "Si72 2.37, Ge40 2.44, Ge39 2.45, Ge37 2.45", "Si72": "H73 1.48, Cl74 2.06, Cl75 2.06, Ge46 2.37"}, "loewdin_charges_e": {"Ge46": -0.05, "Si72": 0.81, "mean of all atoms": 0.03}, "gap_eV": {"r²SCAN+rVV10": 1.48, "HSE06-D3(BJ)": 1.83}, "band_edges_from_the_vacuum_eV": {"r²SCAN+rVV10": {"highest_filled": -4.91, "lowest_empty": -3.43}, "HSE06-D3(BJ)": {"highest_filled": -5.1, "lowest_empty": -3.27}}, "dipole_e_Å": -0.14}, {"state": "the arriving gas", "is": "an atom of H", "bonded_neighbours_Å": {"H76": "none"}, "loewdin_charges_e": {"H76": 0.0, "mean of all atoms": 0.0}, "moments_muB": {"molecule": 1.0, "H76": 1.0}}, {"state": "the adsorbed complex", "is": "a minimum off the path, the lowest that was found with the gas whole, which may lie at another site", "energy_eV": -0.04, "lengths_Å": {"H76–Cl75": 2.99, "H76–Cl74": 3.18}, "stiff_vibrations_per_cm": [2219], "bonded_neighbours_Å": {"Cl74": "Si72 2.06", "Cl75": "Si72 2.06", "H76": "none"}, "loewdin_charges_e": {"H76": -0.01, "mean of all atoms": 0.03}, "moments_muB": {"cell": 1.0, "H76": 0.93}, "gap_eV": {"r²SCAN+rVV10": 1.48, "HSE06-D3(BJ)": 1.83}, "dipole_e_Å": -0.16}, {"state": "the path's start", "is": "a minimum", "energy_eV": -0.99, "lengths_Å": {"Si72–H76": 1.47, "Si72–Ge46": 2.42}, "stiff_vibrations_per_cm": [2228, 2266], "bonded_neighbours_Å": {"Ge46": "Si72 2.42, Ge37 2.45, Ge39 2.47, Ge40 2.47", "Si72": "H76 1.47, H73 1.47, Cl74 2.23, Cl75 2.34, Ge46 2.42", "H76": "Si72 1.47"}, "loewdin_charges_e": {"Ge46": 0.04, "Si72": 0.68, "H76": -0.06, "mean of all atoms": 0.03}, "gap_eV": {"r²SCAN+rVV10": 0.0, "HSE06-D3(BJ)": 0.0}, "dipole_e_Å": -0.87}, {"state": "the saddle", "is": "a saddle", "energy_eV": -0.78, "lengths_Å": {"Si72–H76": 1.48, "Si72–Ge46": 2.59}, "angles_deg": {"Ge46–Si72–H76": 90}, "imaginary_wavenumber_per_cm": 84, "stiff_vibrations_per_cm": [2196, 2205], "bonded_neighbours_Å": {"Ge46": "Ge37 2.47, Ge39 2.48, Ge40 2.49, Si72 2.59", "Si72": "H73 1.48, H76 1.48, Cl74 2.16, Cl75 2.18, Ge46 2.59", "H76": "Si72 1.48"}, "loewdin_charges_e": {"Ge46": 0.0, "Si72": 0.75, "H76": -0.11, "mean of all atoms": 0.03}, "gap_eV": {"r²SCAN+rVV10": 0.0, "HSE06-D3(BJ)": 0.0}, "dipole_e_Å": -0.75}, {"state": "the path's end", "is": "a minimum", "energy_eV": -1.28, "lengths_Å": {"Si72–H76": 1.47, "Si72–Ge46": 3.75}, "stiff_vibrations_per_cm": [2259, 2272], "bonded_neighbours_Å": {"Ge46": "Ge37 2.49, Ge39 2.51, Ge40 2.51", "Si72": "H76 1.47, H73 1.47, Cl74 2.04, Cl75 2.04", "H76": "Si72 1.47"}, "loewdin_charges_e": {"Ge46": -0.11, "Si72": 0.94, "H76": -0.09, "mean of all atoms": 0.03}, "gap_eV": {"r²SCAN+rVV10": 0.0, "HSE06-D3(BJ)": 0.0}, "dipole_e_Å": -0.19}, {"state": "the surface after the step", "is": "a minimum", "bonded_neighbours_Å": {"Ge46": "Ge37 2.49, Ge40 2.52, Ge39 2.52"}, "loewdin_charges_e": {"Ge46": -0.1, "mean of all atoms": 0.03}, "gap_eV": {"r²SCAN+rVV10": 0.0, "HSE06-D3(BJ)": 0.0}, "dipole_e_Å": -0.22}, {"state": "the leaving gas", "is": "a molecule of SiH₂Cl₂", "lengths_Å": {"Si72–H76": 1.47}, "stiff_vibrations_per_cm": [2265, 2278], "bonded_neighbours_Å": {"Si72": "H73 1.47, H76 1.47, Cl74 2.04, Cl75 2.04", "H76": "Si72 1.47"}, "loewdin_charges_e": {"Si72": 0.97, "H76": -0.08, "mean of all atoms": 0.07}, "homo_lumo_gap_eV": {"r²SCAN+rVV10": 7.38, "HSE06-D3(BJ)": 8.02}}]}, "structures": {"about": "Positions in Å of the reacting groups and the atoms that hold them, with the vacuum along +z. The minima and saddles are r²SCAN+rVV10's. The slab is periodic in its plane, so two bonded atoms may be printed a cell apart.", "the path's start": "Ge37 2.06 8.07 14.13; Ge39 4.02 4.63 14.14; Ge40 5.97 8.07 14.13; Ge46 4.00 6.91 15.08; Si72 4.02 6.92 17.50; H73 2.75 7.05 18.22; Cl74 4.00 4.70 17.63; Cl75 4.02 9.24 17.22; H76 5.34 7.03 18.15", "the saddle": "Ge37 2.10 8.05 14.14; Ge39 4.01 4.67 14.12; Ge40 5.95 8.04 14.11; Ge46 4.02 6.92 15.19; Si72 4.44 6.96 17.75; H73 4.22 7.08 19.20; Cl74 3.65 4.95 17.74; Cl75 3.93 9.07 17.49; H76 5.91 6.86 17.52", "the path's end": "Ge37 2.14 8.00 14.10; Ge39 4.02 4.75 14.10; Ge40 5.89 8.00 14.09; Ge46 4.01 6.93 15.35; Si72 4.56 6.94 19.06; H73 4.97 6.93 20.47; Cl74 3.16 5.47 18.82; Cl75 3.75 8.78 18.67; H76 5.68 6.70 18.14"}, "notes_on_the_results": {"doubts": ["In the path's start, the saddle, the path's end and the surface after the step the total moment doesn't fit the number of electrons, since levels are partly filled over the k-points. That is no true spin state of one reacting site."]}, "run_times": ["relaxations with the learned potential PET-MAD and D3(BJ) (75 atoms): 47 s on 8 vCPUs (AMD EPYC).", "r²SCAN+rVV10 relaxation, with the learned potential PET-MAD choosing the steps, 11 runs (71 to 76 atoms): 76 to 1,618 s each on 16 vCPUs (AMD EPYC, AMD EPYC 9755, Intel Xeon, Intel Xeon Platinum 8259CL).", "r²SCAN+rVV10 single point, with a search for lower electronic states, 14 runs (71 to 76 atoms): 154 to 1,055 s each on 16 vCPUs (AMD EPYC, AMD EPYC 9755, Intel Xeon, Intel Xeon Platinum 8259CL).", "search for the step's paths with the learned potential PET-MAD and D3(BJ) (76 atoms): 1,951 s on 16 vCPUs (Intel Xeon).", "starts for a second search with the learned potential PET-MAD and D3(BJ) (76 atoms): 118 s on 8 vCPUs (AMD EPYC).", "searches for saddles and their ends with a learned potential, and not DFT (76 atoms): 18 s on one shared H100.", "single points on a second search's paths with the learned potential PET-MAD and D3(BJ) (76 atoms): 38 s on 4 vCPUs (AMD EPYC).", "r²SCAN+rVV10 relaxation of a molecule in the DFT code, with the learned potential PET-MAD choosing the steps, 3 runs (1 to 5 atoms): 12 to 36 s each on 8 vCPUs (AMD EPYC).", "r²SCAN+rVV10 single point of a molecule in the DFT code, with a search for lower electronic states, 3 runs (1 to 5 atoms): 28 to 39 s each on 8 vCPUs (AMD EPYC, AMD EPYC 9755).", "r²SCAN+rVV10 search for saddles and their ends in the DFT code, with the learned potential PET-MAD choosing the steps (76 atoms): 4,357 s on 16 vCPUs (AMD EPYC).", "search for the lowest product with the learned potential PET-MAD and D3(BJ) (76 atoms): 56 s on 16 vCPUs (Intel Xeon).", "first guesses at the step's saddles with the learned potential PET-MAD and D3(BJ) (76 atoms): 101 s on 16 vCPUs (Intel Xeon).", "relaxations with a learned potential, and not DFT (71 atoms): 3 s on one shared H100.", "checks of the proposed structures with the learned potential PET-MAD and D3(BJ) (76 atoms): 30 s on 8 vCPUs (Intel Xeon).", "rev-vdW-DF2 single point, with a search for lower electronic states, 3 runs (71 to 76 atoms): 83 to 292 s each on 16 vCPUs (AMD EPYC, Intel Xeon).", "RPBE single point, with a search for lower electronic states, 3 runs (71 to 76 atoms): 65 to 198 s each on 16 vCPUs (AMD EPYC, Intel Xeon).", "HSE06-D3(BJ) single point, with a search for lower electronic states, 2 runs (71 to 76 atoms): 21 to 24 s each on one H100.", "rev-vdW-DF2 single point of a molecule in the DFT code, with a search for lower electronic states, 2 runs (1 to 5 atoms): 11 to 22 s each on 8 vCPUs (AMD EPYC, Intel Xeon).", "RPBE single point of a molecule in the DFT code, with a search for lower electronic states, 2 runs (1 to 5 atoms): 8 to 12 s each on 8 vCPUs (AMD EPYC).", "HSE06-D3(BJ) single point of a molecule in the DFT code, with a search for lower electronic states, 2 runs (1 to 5 atoms): 8 to 20 s each on 8 vCPUs (AMD EPYC).", "HSE06-D3(BJ) single point, with a search for lower electronic states (75 atoms): 902 s on 16 vCPUs (Intel Xeon).", "rev-vdW-DF2 single points on 4 structures in the DFT code, with a search for lower electronic states (76 atoms): 609 s on 16 vCPUs (AMD EPYC).", "RPBE single points on 4 structures in the DFT code, with a search for lower electronic states (76 atoms): 846 s on 16 vCPUs (Intel Xeon).", "HSE06-D3(BJ) single points on 4 structures in the DFT code, with a search for lower electronic states (76 atoms): 90 s on one H100.", "r²SCAN+rVV10 force constants by finite differences in the DFT code, 8 runs (71 to 76 atoms): 642 to 4,596 s each on 16 vCPUs (AMD EPYC, AMD EPYC 9755, Intel Xeon).", "r²SCAN+rVV10 force constants by finite differences in the DFT code, 2 runs (1 to 5 atoms): 29 to 203 s each on 8 vCPUs (AMD EPYC, Intel Xeon).", "ωB97M-V single point, with a search for lower electronic states (76 atoms): 57 s on one H100.", "search for open lines to the bond with the learned potential PET-MAD and D3(BJ) (76 atoms): 240 s on 16 vCPUs (AMD EPYC).", "r²SCAN+rVV10 search for a direct attack in the DFT code, with the learned potential PET-MAD choosing the steps, 5 runs (76 atoms): 579 to 11,056 s each on 16 vCPUs (AMD EPYC, Intel Xeon).", "rev-vdW-DF2 single points on 2 structures in the DFT code, with a search for lower electronic states (76 atoms): 557 s on 16 vCPUs (AMD EPYC 9755).", "RPBE single points on 2 structures in the DFT code, with a search for lower electronic states (76 atoms): 386 s on 16 vCPUs (Intel Xeon 6975P-C).", "HSE06-D3(BJ) single points on 2 structures in the DFT code, with a search for lower electronic states (76 atoms): 49 s on one H100.", "single points of a molecule or a capped cluster in HSE06-D3(BJ), ωB97M-V, r²SCAN+rVV10, in a triple-zeta basis, in the DFT code, 5 runs (1 to 18 atoms): 4 to 51 s each on 8 vCPUs (AMD EPYC, AMD EPYC 9755, Intel Xeon).", "CCSD(T) of a molecule or a capped cluster in a triple-zeta basis, with MP2 in a quadruple-zeta one, in the DFT code, 2 runs (17 to 18 atoms): 81 to 229 s each on 32 vCPUs (AMD EPYC, Intel Xeon 6975P-C).", "CCSD(T) of a molecule or a capped cluster in a triple-zeta basis, with MP2 in a quadruple-zeta one, in the DFT code, 2 runs (1 to 5 atoms): 3 to 27 s each on 8 vCPUs (AMD EPYC, Intel Xeon).", "CCSD(T) of a molecule or a capped cluster in a triple-zeta basis, with MP2 in a quadruple-zeta one, in the DFT code (13 atoms): 227 s on 16 vCPUs (AMD EPYC 9755)."]}